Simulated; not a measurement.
{"formula": "Pd2Bi", "space_group": "Cmc2_1", "property": "electric field gradients and quadrupole couplings", "method": {"name": "r²SCAN", "program": "our DFT code", "known_error": "In our tests on 74 crystals, 83 quadrupole couplings of various elements lay typically 10% from the measured ones, and within 25% four times in five, though small ones can be far off."}, "notes": ["The gradients are for atoms at rest. Vzz is the tensor's principal value of largest size. A coupling is the size of eQVzz/h, for the isotope's tabulated quadrupole moment Q (Stone, IAEA, INDC(NDS)-0833, 2021, and for Bi arXiv:2503.19488). A site's number counts its element's sites in the structure's order. The gradients are calculated with harder PAW data than usual, which can change the gradients at elements other than Bi by about a tenth.", "Spin–orbit coupling is left out, which can move the gradients at and beside Bi. In our tests it moved some heavy elements' by next to nothing, and Bi's in Bi₂Se₃ by over half.", "At Pd1, Pd2, Pd3 and Pd4, a coarser mesh of k-points may change the gradient by up to a quarter, or by 0.04 × 10²¹ V/m² where it is small."], "caution": "Some of these results are doubtful; see the notes after them.", "structure": {"cell": {"a": 3.513, "b": 18.215, "c": 7.138}, "sites": [["Pd", "4a", 0, 0.0436, 0], ["Pd", "4a", 0, 0.1746, 0.4037], ["Pd", "4a", 0, 0.3318, 0.5604], ["Pd", "4a", 0, 0.4122, 0.1881], ["Bi", "4a", 0, 0.2065, 0.7829], ["Bi", "4a", 0, 0.4446, 0.8161]], "relaxed_in": "r²SCAN", "starting_structure": "a calculated one from the Alexandria database"}, "values": {"sites": {"Pd1": {"Vzz_1e21_V_per_m2": -1.96, "asymmetry": 0.91, "isotope": "105Pd", "quadrupole_coupling_size_MHz": 31.3, "highest_NQR_line_MHz": 8.39}, "Pd2": {"Vzz_1e21_V_per_m2": -2.01, "asymmetry": 0.53, "isotope": "105Pd", "quadrupole_coupling_size_MHz": 32.1, "highest_NQR_line_MHz": 9.17}, "Pd3": {"Vzz_1e21_V_per_m2": -3.22, "asymmetry": 0.83, "isotope": "105Pd", "quadrupole_coupling_size_MHz": 51.3, "highest_NQR_line_MHz": 14.0}, "Pd4": {"Vzz_1e21_V_per_m2": 3.33, "asymmetry": 0.18, "isotope": "105Pd", "quadrupole_coupling_size_MHz": 53.1, "highest_NQR_line_MHz": 15.8}, "Bi1": {"Vzz_1e21_V_per_m2": 19.5, "asymmetry": 0.55, "Vzz_axis": "along a", "isotope": "209Bi", "quadrupole_coupling_size_MHz": 199, "highest_NQR_line_MHz": 32.3}, "Bi2": {"Vzz_1e21_V_per_m2": 32.4, "asymmetry": 0.18, "Vzz_axis": "along a", "isotope": "209Bi", "quadrupole_coupling_size_MHz": 330, "highest_NQR_line_MHz": 54.9}}}, "ground_state": {"method": "r²SCAN", "program": "our DFT code", "energy_above_hull_meV_per_atom": 44, "magnetic_order": "none"}, "notes_on_the_results": {"notes": ["By Löwdin's projections, Bi1's p orbital along the axis of Vzz holds 0.98 electrons, and the two across it 1.10 each on average; Bi2's p orbital along the axis of Vzz holds 0.98 electrons, and the two across it 1.12 each on average. These counts move charge from anions to cations, so they compare only between sites with like neighbours, and to about 0.03 electron. In our tests an imbalance of under 0.2 electron followed the gradient poorly.", "The gradient at Pd1, Pd2, Pd3 and Pd4 is what is left of large parts that cancel. In our repeats of gradients over 0.3 × 10²¹ V/m² that passed our other checks, our DFT code's and VASP's sizes differed by over a quarter at 3 of 36 sites of Pd and 12 of 55 of Pt.", "Where the asymmetry is near 1, Vzz's sign and axis say little.", "The remaining notes are on the crystal's structure and ground state.", "Another structure of this formula, one from Alexandria in space group I4/mmm, lies 13 meV per atom below the crystal."]}, "run_times": {"this_property": ["Our DFT code, r²SCAN single point with electric field gradients, 2 runs (12 atoms, 800 eV cutoff): 83 s (400 k-points) and 2.0 min (864 k-points) on 16 vCPUs (Intel Xeon).", "Our DFT code, r²SCAN single point (12 atoms, 400 k-points): 27 s on 16 vCPUs (Intel Xeon).", "Together these used 62 vCPU-minutes."]}}